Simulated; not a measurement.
{"formula": "Zr3Co8In", "space_group": "P3m1", "property": "magnetic moments under pressure", "method": {"name": "r²SCAN, from cells of slightly less and more volume with the shape and atoms relaxed, at 0 K", "program": "dft", "known_error": "In our tests of r²SCAN on three strongly magnetic metals, the net moment's fall with pressure was within 12% of the measured one in two of them, but three times too small in YFe₂, and in 29 crystals whose d ln m/d ln V was 1 or more, another meta-GGA found no magnetic order in half, and typically differed by a factor of two in the rest."}, "notes": ["The remaining notes are on the crystal's structure and ground state.", "r²SCAN puts the magnetic metals Cr, Fe and Co too low in energy beside many of their compounds, so one that has been made can seem unstable, most of all where that element is among its competing phases.", "r²SCAN can give a metal moments that are too large, or that the real one lacks, and can choose the wrong order."], "caution": "Some of these results are doubtful; see the notes after them.", "structure": {"cell": {"a": 4.888, "c": 8.079}, "sites": [["Zr", "1a", 0, 0, 0], ["Zr", "1a", 0, 0, 0.3762], ["Zr", "1b", "1/3", "2/3", 0.5169], ["Co", "1c", "2/3", "1/3", 0.4351], ["Co", "1c", "2/3", "1/3", 0.9426], ["Co", "3d", 0.4986, 0.5014, 0.1945], ["Co", "3d", 0.8344, 0.1656, 0.689], ["In", "1b", "1/3", "2/3", 0.8864]], "relaxed_in": "r²SCAN", "starting_structure": "a calculated one from the Alexandria database"}, "values": {"log_moment_slope_with_log_volume": 1.44, "hydrostatic_bulk_modulus_GPa": 153}, "ground_state": {"method": "r²SCAN", "program": "dft", "energy_above_hull_meV_per_atom": 53, "magnetic_order": "ferromagnetic", "kind_of_order_is_decided_in_this_method": false}, "notes_on_the_results": {"notes": ["With 2% less and more volume (steps of 0.02 in ln V), and the shape and atoms relaxed, in the same magnetic order, the pressure changes by +3.22 and −2.89 GPa, which is a bulk modulus of 153 GPa. Each 1% of volume changes a by 0.32% and c by 0.35%.", "The integral of the spin density's size, which is 1.33 μB per atom, changes by −2.92% when squeezed and by +2.85% when stretched, so d ln m/d ln V is 1.44. The net moment changes by −0.303 and +0.319 μB per formula unit.", "Its elastic constants didn't settle whether the structure is mechanically stable, and these results are for it with its symmetry kept.", "The remaining notes are on the crystal's structure and ground state.", "The magnetic order is undecided, since the lowest states are too close to rank with confidence."]}, "run_times": {"this_property": ["r²SCAN relaxation in a fixed cell, 5 runs (12 atoms, 600 k-points, spin-polarised): from 45 s (3 steps) to 73 s (4 steps) on 16 vCPUs (AMD EPYC), summing to 5.1 min."]}}